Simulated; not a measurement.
{"formula": "ZrRhSb", "space_group": "F-43m", "property": "elastic stiffness", "method": {"name": "r²SCAN, from the stresses under strains of about 1% with the atoms relaxed, at 0 K", "program": "dft", "known_error": "In our tests of r²SCAN on semiconductors and insulators without moments, the bulk modulus was typically 6% from the measured one (167 crystals), and the shear modulus 4%, mostly too high (57)."}, "notes": ["The constants are the independent ones, in Voigt's notation.", "The first three moduli are a polycrystal's, as Hill's means of Reuss's and Voigt's bounds, and they give the sound speeds and the Debye temperature. The hydrostatic bulk modulus is a single crystal's, in the limit of zero pressure. The minimum conductivity is Cahill's estimate of what vibrations alone would carry in the same solid fully disordered, at high temperature, and isn't the crystal's.", "An elastically stable crystal can still have unstable vibrations.", "The values leave out spin–orbit coupling.", "The remaining notes are on the crystal's structure and ground state.", "The gap in r²SCAN is typically 20 to 30% too narrow, by our tests."], "values": {"bulk_modulus_GPa": 149, "shear_modulus_GPa": 69.1, "young_modulus_GPa": 180, "poisson_ratio": 0.3, "elastically_stable": true, "elastic_constants_GPa": {"C11": 237, "C12": 104, "C44": 71.1}, "density_g_per_cm3": 8.41, "hydrostatic_bulk_modulus_GPa": 149, "bulk_modulus_bounds_GPa": [149, 149], "shear_modulus_bounds_GPa": [69.1, 69.2], "universal_anisotropy_index": 0.01, "bulk_over_shear_modulus": 2.15, "young_moduli_along_x_y_z_GPa": [173, 173, 173], "linear_compressibilities_along_x_y_z_per_TPa": [2.24, 2.24, 2.24], "longitudinal_sound_speed_km_per_s": 5.35, "transverse_sound_speed_km_per_s": 2.87, "mean_sound_speed_km_per_s": 3.2, "debye_temperature_K": 347, "minimum_lattice_thermal_conductivity_W_per_m_K": 0.82}, "structure": {"cell": {"a": 6.296}, "sites": [["Zr", "4a", 0, 0, 0], ["Rh", "4c", 0.25, 0.25, 0.25], ["Sb", "4b", 0.5, 0.5, 0.5]], "relaxed_in": "r²SCAN", "starting_structure": "a calculated one from the Materials Project"}, "ground_state": {"method": "r²SCAN", "program": "dft", "energy_above_hull_meV_per_atom": 0, "magnetic_order": "none"}, "run_times": {"this_property": ["r²SCAN relaxation in a fixed cell for the elastic constants, 2 runs (3 atoms, 7×7×7 k-mesh, 4 steps): 12 to 15 s each on 4 vCPUs (AMD EPYC)."]}}